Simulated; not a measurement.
{"formula": "CaMn6Ge6", "space_group": "P6/mmm", "property": "orbital make-up of the electronic states", "method": {"name": "r²SCAN, with Löwdin's projections of the states", "program": "our DFT code", "known_error": "In our tests on 61 crystals, our DFT code and VASP agreed within 0.05 eV on a centre and 1 point on a share nine times in ten, but another choice of orbitals often changes a share by 10 to 60% of itself, and typically moves a centre by 0.1 eV, or by 0.3 for an early metal's d and 0.7 for a metal's p."}, "notes": ["Our DFT code projects the states on free atoms' orbitals, made orthogonal by Löwdin's method, and our own script averages over energy, so counts and shares are approximate.", "A shell's centre is the mean energy of the middle 80% of its filled states, over all its element's atoms, and its marks are the means around their 10% and 90% points. Its count includes its share of the bonds, so a formally empty shell has one too.", "Energies are from the Fermi level, and states are counted down to −12 eV, or −17 for Ge 4s and Ge 4p. A shell may have gaps between its marks, so its centre is a mean and needn't be a level. Weight in a distant band can pull a mark far out, and the centre too.", "Densities of states are of both spins, and are converged to about 5%, except beside narrow peaks and in dips. Those at the Fermi level are averaged over about 0.1 eV, so beside a steep edge they take in its tail.", "The rest of the states lies in shells that aren't named, such as most elements' outer s, or in no orbital, as between the atoms. Most metals' empty p shells aren't projected on, so their neighbours' counts and shares take in part of that weight.", "The empty d shell of Ca is projected on for the shares, and not for the counts.", "The d shell of Ca is wide enough to take in part of the neighbours' states, so its weight at the Fermi level can be too high.", "The remaining notes are on the crystal's structure and ground state.", "r²SCAN can give a metal moments that are too large, or that the real one lacks, and can choose the wrong order."], "caution": "The crystal's structure or ground state is in some doubt; see the notes after the results.", "structure": {"cell": {"a": 5.194, "c": 8.162}, "sites": [["Ca", "1a", 0, 0, 0], ["Mn", "6i", 0.5, 0, 0.2525], ["Ge", "2c", "1/3", "2/3", 0], ["Ge", "2d", "1/3", "2/3", 0.5], ["Ge", "2e", 0, 0, 0.3431]], "relaxed_in": "r²SCAN", "starting_structure": "a calculated one, made by putting other elements into a structure from the Materials Project or the Crystallography Open Database and relaxing it with the learned potential PET-OMat"}, "values": {"filled_shells": {"Mn 3d": {"electrons_per_atom": 5.9, "centre_eV": -2.21, "lower_mark_eV": -4.3, "upper_mark_eV": -0.7}, "Ge 4s": {"electrons_per_atom": 1.5, "centre_eV": -8.96, "lower_mark_eV": -11.3, "upper_mark_eV": -4.4}, "Ge 4p": {"electrons_per_atom": 3.0, "centre_eV": -3.48, "lower_mark_eV": -7.3, "upper_mark_eV": -1.1}}, "states_at_the_fermi_level_per_eV_per_atom": 0.39, "mean_states_per_eV_per_atom_in_ranges_from_the_fermi_level": {"−1.5 to 0 eV": 0.77, "−0.3 to 0 eV": 0.4, "0 to 0.3 eV": 0.49, "0 to 1.5 eV": 0.52}, "shares_at_the_fermi_level_percent": {"Mn 3d": 73, "Ge 4p": 13, "Ca 3d": 7, "Ge 4s": 1, "the rest": 5}, "states_at_the_fermi_level_per_eV_per_atom_of_its_element": {"Ca 3d": 0.36, "Mn 3d": 0.61, "Ge 4s": 0.01, "Ge 4p": 0.11}}, "ground_state": {"method": "r²SCAN", "program": "our DFT code", "energy_above_hull_meV_per_atom": 88, "magnetic_order": "ferromagnetic", "kind_of_order_is_decided_in_this_method": false}, "notes_on_the_results": {"notes": ["Within 1.5 eV of the Fermi level the density of states, per eV and atom and averaged over about 0.1 eV, is highest (1.29) at the lower end of that range. Within 1.5 eV of the Fermi level it is lowest (0.37) at +0.65 eV.", "The remaining notes are on the crystal's structure and ground state.", "Another structure of this formula, one from Alexandria in space group Immm, lies 16 meV per atom below the crystal.", "The magnetic order is undecided, since the lowest states are too close to rank with confidence."]}, "run_times": {"this_property": ["Our DFT code, r²SCAN single point with density of states, 2 runs (13 atoms, 320 k-points, 1,800-point k-mesh for the density of states, spin-polarised): 44 s each on 16 vCPUs (AMD EPYC).", "Of these, the runs added for the analysis of the shells (methods run: r²SCAN) used 12 vCPU-minutes.", "Of these, the runs added for the analysis of the Fermi level (methods run: r²SCAN) used 12 vCPU-minutes.", "A calculation may also rest on runs that weren't added for it."]}}